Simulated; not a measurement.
{"formula": "Ta2Si", "space_group": "I4/mcm", "property": "phonon-limited electrical resistivity", "method": {"name": "Harmonic phonons and their coupling to the electrons by linear response in PBEsol, with spin–orbit coupling, and then the Boltzmann equation, whose result our own script scales to the converged plasma energy", "program": "dft", "known_error": "In our tests on 16 heavy metals it gave 0.6 to 1.3 times the measured resistivities, and typically 0.85 times."}, "notes": ["The mesh of phonons stands for a supercell 15 Å wide. The electrons' smearing of 0.4 eV, with which the phonons were calculated, can hide a weak charge-density wave. For the sums over the Fermi surface, the phonons and their coupling were interpolated onto a much denser mesh.", "The resistivity that is given without an axis is the inverse of the conductivity's mean over directions, the mean free path is a mean too, and the plasma energy a root mean square.", "In our tests on 19 superconductors, which were without spin–orbit coupling, λ in PBEsol missed the value inferred from experiment by a factor of 1.4 on average.", "It's in PBEsol since the DFT code's linear response in r²SCAN doesn't take spin–orbit coupling."], "caution": "Some of these results are doubtful; see the notes after them.", "values": {"resistivity_300K_microohm_cm": 40, "resistivity_by_axis_300K_microohm_cm": {"a": 48, "c": 31}, "resistivity_rise_300K_percent_per_K": 0.36, "resistivity_77K_microohm_cm": 6.8, "resistivity_of_8nm_wire_along_best_of_three_axes_300K_microohm_cm": 48, "current_weighted_mean_free_path_300K_nm": 7.2, "drude_lifetime_300K_fs": 16, "electronic_thermal_conductivity_by_wiedemann_franz_300K_W_per_m_K": 18, "plasma_energy_eV": 2.8, "plasma_energy_by_axis_eV": {"a": 2.5, "c": 3.2}, "root_mean_square_fermi_speed_1e6_m_per_s": 0.37, "states_of_both_spins_at_fermi_level_per_eV_per_atom": 0.34, "electron_phonon_coupling_lambda": 0.26, "transport_electron_phonon_coupling": 0.27, "phonon_energy_below_which_half_of_the_transport_coupling_lies_meV": 15, "phonon_energy_below_which_half_of_the_resistivity_at_77K_lies_meV": 14}, "measured": ["Measured: resistivity 124 μΩ cm (293 K).", "Measured: resistivity 124 μΩ cm (C16)."], "structure": {"cell": {"a": 6.169, "c": 5.048}, "sites": [["Ta", "8h", 0.1636, 0.6636, 0], ["Si", "4a", 0, 0, 0.25]], "relaxed_in": "r²SCAN", "starting_structure": "a calculated one from the Materials Project"}, "ground_state": {"method": "r²SCAN", "program": "dft", "energy_above_hull_meV_per_atom": 0, "magnetic_order": "none"}, "notes_on_the_results": {"notes": ["The values aren't for the structure given, but for the one to which it relaxes again in PBEsol without spin–orbit coupling, where its volume is 1.2% smaller.", "The density of states is averaged over much less than 0.1 eV, and a mean over that range differs from it.", "In μΩ cm, the resistivity is 1207 times the transport coupling, λ_tr, over the square of the plasma energy in eV, times 0.95 for how fully 300 K excites the phonons, and times 0.99 for the rest: the current favours the states that scatter least, and the bands change within kT of the Fermi level. The rise with temperature and the value at 77 K are by Ziman's formula, which at 77 K lay 10 to 80% above the full Boltzmann equation in our tests.", "The wire is a square one along c, the best of three directions at right angles, whose walls scatter every electron diffusely. Wires in other directions may differ: in our two tests on cubic metals, they gave up to 7% more in NiAl, and about twice as much in ReO₃.", "The mean free path isn't scaled to the converged plasma energy, and its convergence with the mesh for the Fermi surface wasn't checked. With an eighth of the points on the mesh for the Fermi surface, the resistivity comes out 4% lower, and changes by up to 7% along single directions, and the wire's differs by 11%. That is usually mostly the coarser mesh's own error, and no error bar. The full mesh's density of states is within 3% of the converged one. The phonons' own mesh wasn't refined. The phonons were calculated directly at none of the wavevectors that would double the primitive cell, so an instability there could be missed.", "The remaining notes are on the crystal's structure and ground state.", "Spin–orbit coupling takes the ground state's density of states at the Fermi level from 0.47 to 0.37 per eV per atom."]}, "run_times": {"this_property": ["PBEsol single point, 2 runs (6 atoms): 5 s (5×5×5 k-mesh) and 8 s (10×10×10 k-mesh) on 4 vCPUs (AMD EPYC).", "PBEsol relaxation (6 atoms, 360 k-points, 6 steps): 11 s on 4 vCPUs (AMD EPYC).", "PBEsol+SOC DFPT electron–phonon coupling with its ground state, Boltzmann resistivity and Eliashberg equations (6 atoms, 6×6×6 k-mesh, 3×3×3 q-mesh, 16×16×16 fine k- and q-mesh): 2.4 h on 60 vCPUs (Intel Xeon).", "Together these used 145 vCPU-hours."]}}